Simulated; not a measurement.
{"formula": "RbMn(SO4)2", "space_group": "C2/m", "property": "magnetic ground state among collinear orders", "method": {"name": "r²SCAN+U (U = 1.7 eV on Mn)", "program": "dft", "known_error": "On oxides and halides with a U in our tests, it told rightly whether a magnet has a net moment or is an antiferromagnet in 158 of 184, missed measured ordered moments by 0.3 μB on average, and gave an order to 10 of 11 that really have none. Its competing phases and elements may have used any of our builds. Put on one zero, their energies agreed within 0.13 meV per atom in nine of ten, but about one magnetic run in fifty ended in another state."}, "notes": ["The moments are spins alone, and a site's is that within a sphere whose radius is about 0.4 of its atom's shortest bond.", "In our tests on oxides, the gap in r²SCAN with a U missed measured ones by 0.5 eV on average, and was about as often too wide as too narrow."], "caution": "Some of these results are doubtful; see the notes after them.", "structure": {"cell": {"a": 8.511, "b": 5.096, "c": 8.173, "beta": 92.54}, "sites": [["Rb", "2a", 0, 0, 0], ["Mn", "2c", 0, 0, 0.5], ["S", "4i", 0.372, 0, 0.6892], ["O", "4i", 0.2481, 0, 0.5616], ["O", "4i", 0.3203, 0, 0.8559], ["O", "8j", 0.0238, 0.2628, 0.3298]], "relaxed_in": "r²SCAN+U (U = 1.7 eV on Mn)", "starting_structure": "a calculated one, made by putting other elements into a structure from the Materials Project or the Crystallography Open Database and relaxing it with the learned potential PET-OMat"}, "values": {"magnetic_order": "antiferromagnetic", "kind_of_order_is_decided_in_this_method": true, "net_moment_μB_per_formula_unit": 0.0, "site_moments_μB": {"Mn": [3.45, -3.45]}, "list_of_orders": [{"order": "the ground state's order (spins opposed in half of the Mn–Mn pairs at 4.96 Å and all at 8.17 Å)", "energy_meV_per_magnetic_atom": -4.6}, {"order": "spins opposed in half of the Mn–Mn pairs at 4.96 Å and none at 8.17 Å", "energy_meV_per_magnetic_atom": -4.6}, {"order": "spins opposed in all of the Mn–Mn pairs at 4.96 Å and all at 8.17 Å", "energy_meV_per_magnetic_atom": -2.8}, {"order": "spins opposed in all of the Mn–Mn pairs at 4.96 Å and none at 8.17 Å", "energy_meV_per_magnetic_atom": -2.8}, {"order": "parallel spins", "energy_meV_per_magnetic_atom": 0}]}, "ground_state": {"method": "r²SCAN+U", "program": "dft", "energy_above_hull_meV_per_atom": 0}, "notes_on_the_results": {"notes": ["By their coarse meshes of k-points, the list's energies can be several meV off.", "Spins are opposed in half of the Mn–Mn pairs at 4.96 Å and in all at 5.10 Å. The spins form alternating (1 1 −1) layers, 3.9 Å apart.", "This is the lowest state found from six collinear starts. The list's distances and energies, per Mn, are from rougher runs with fewer k-points, on the structure relaxed from parallel spins. With the full k-points, and relaxed only where that promised a gain, this state lies 4.6 meV per Mn below parallel spins. Relaxing this order promised next to no gain, so its structure is the one to which the parallel start relaxed. The list leaves out further states, from 0.0 up.", "The electrons with a U may settle in several states, and this is the lowest that a search found in this cell."]}}